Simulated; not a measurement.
{"formula": "Sr3LaCd4", "space_group": "P4/mmm", "property": "magnetic ground state among collinear orders", "method": {"name": "r²SCAN", "program": "dft", "known_error": "On metals with no moment on V to Ni or in an f shell in our tests, it told rightly whether a magnet has a net moment or is an antiferromagnet in 4 of 7, gave moments to 7 of 18 that have no magnetic order, and made weak magnets' moments several times too large. Its competing phases and elements may have used any of our builds. Put on one zero, their energies agreed within 0.13 meV per atom in nine of ten, but about one magnetic run in fifty ended in another state."}, "notes": ["The moments are spins alone, and a site's is that within a sphere whose radius is about 0.4 of its atom's shortest bond.", "The polarisation is averaged over about 0.1 eV."], "caution": "Some of these results are doubtful; see the notes after them.", "structure": {"cell": {"a": 4.007, "c": 16.068}, "sites": [["Sr", "1a", 0, 0, 0], ["Sr", "2g", 0, 0, 0.2528], ["La", "1b", 0, 0, 0.5], ["Cd", "2h", 0.5, 0.5, 0.1253], ["Cd", "2h", 0.5, 0.5, 0.3833]], "relaxed_in": "r²SCAN", "starting_structure": "a calculated one from the Alexandria database"}, "values": {"magnetic_order": "ferromagnetic", "kind_of_order_is_decided_in_this_method": false, "net_moment_μB_per_formula_unit": 0.34, "magnetisation_T": 0.015, "site_moments_μB": {"La": 0.15}, "spin_polarisation_at_fermi_level_percent": 4, "list_of_orders": [{"order": "parallel spins", "energy_meV_per_magnetic_atom": 0}, {"order": "no moments", "energy_meV_per_magnetic_atom": 7.4}]}, "ground_state": {"method": "r²SCAN", "program": "dft", "energy_above_hull_meV_per_atom": 2}, "notes_on_the_results": {"notes": ["By their coarse meshes of k-points, the list's energies can be several meV off.", "The magnetic order is undecided, since a rougher run with opposed spins, which are slight within the atomic spheres, ended near or below parallel spins and wasn't followed up. The values are for the lowest of the other states. DFT often gives a metal weak moments that the real one lacks, so this one's may not be real.", "No state is clearly lower than this one, of those found from seven collinear starts. The list's distances and energies, per La, are from rougher runs with fewer k-points, on the structure relaxed from parallel spins. With the full k-points, and relaxed only where that promised a gain, the best other state lies 18.9 meV per La higher. One rougher run, whose opposed spins are slight within the atomic spheres, ended 0.1 meV per La below parallel spins, and isn't counted among the other states. So parallel spins may lead by less or not at all."]}}